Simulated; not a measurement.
{"formula": "CsRbIn2I8", "space_group": "R-3", "property": "band gap", "method": {"name": "HSE06, without phonons or spin–orbit coupling, but for the values that name the coupling", "program": "dft", "known_error": "In our tests on 31 oxides and halides of Zn, Cd, Ga, In, Ge, Sn or Sb, HSE06's gap was nearly always narrower than the measured one, by 0.55 eV on average."}, "notes": ["The change that spin–orbit coupling makes to the gap is from HSE06 made self-consistent with it."], "values": {"band_gap_eV": 3.46, "gap_type": "direct", "valence_top_at": "Γ", "conduction_bottom_at": "Γ", "least_direct_gap_eV": 3.46, "band_gap_with_spin_orbit_eV": 3.14, "least_direct_gap_with_spin_orbit_eV": 3.14}, "structure": {"cell": {"a": 7.852, "c": 32.203}, "sites": [["Cs", "3a", 0, 0, 0], ["Rb", "3b", 0, 0, 0.5], ["In", "6c", 0, 0, 0.2577], ["I", "6c", 0, 0, 0.3421], ["I", "18f", 0.0223, 0.3962, 0.5629]], "relaxed_in": "r²SCAN+rVV10", "starting_structure": "a calculated one from the Alexandria database"}, "ground_state": {"method": "r²SCAN+rVV10", "program": "dft", "energy_above_hull_meV_per_atom": 18, "band_gap_eV": 2.9, "band_gap_with_spin_orbit_eV": 2.62, "magnetic_order": "none"}, "run_times": {"this_property": ["HSE06 single point with band energies (12 atoms, 25 k-points, bands at 3 k-points): 57 s on 16 vCPUs (Intel Xeon).", "HSE06 single point (12 atoms, 16 k-points): 17 s on 16 vCPUs (Intel Xeon).", "HSE06+SOC single point (12 atoms, 16 k-points): 86 s on 32 vCPUs (Intel Xeon).", "Together these used 66 vCPU-minutes."]}}